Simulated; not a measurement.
{"formula": "Ca4SbS2", "space_group": "Cmcm", "property": "effective masses", "method": {"name": "r²SCAN+rVV10 without spin–orbit coupling or phonons, as the bare bands' conductivity masses, averaged over each edge's carriers at 300 K", "program": "The DFT code and BoltzTraP2 26.3.1", "known_error": "We have no test on magnets, whose masses depend strongly on the functional."}, "notes": ["A carrier's mass is the harmonic mean over directions.", "The distance to the next band is the least at one k-point, among the states within 0.1 eV of the edge.", "The moments are held in their order, which a real crystal may have lost at 300 K. Another order, even of nearly the same energy, can halve or double a heavy mass.", "The remaining notes are on the crystal's structure and ground state.", "r²SCAN+rVV10 can choose the wrong magnetic order, or give one to a crystal that really has none."], "caution": "The crystal's structure or ground state is in some doubt; see the notes after the results.", "values": {"electron_mass_mₑ": 0.41, "electron_masses_by_direction_mₑ": {"along a": 0.23, "along b": 0.47, "along c": 1.2}, "electron_density_of_states_mass_mₑ": 0.47, "effective_density_of_conduction_states_at_300_K_per_cm3": 8.1e+18, "distance_to_the_next_conduction_band_of_its_spin_eV": 0.17, "hole_mass_mₑ": 2.9, "hole_masses_by_direction_mₑ": {"along b": 1.8, "along a": 3.9, "along c": 4.8}, "hole_density_of_states_mass_mₑ": 4.2, "effective_density_of_valence_states_at_300_K_per_cm3": 2.2e+20, "distance_to_the_next_valence_band_of_its_spin_eV": 0.0}, "structure": {"cell": {"a": 4.205, "b": 13.27, "c": 13.583}, "sites": [["Ca", "4a", 0, 0, 0], ["Ca", "4c", 0, 0.4371, 0.25], ["Ca", "8f", 0, 0.2676, 0.6213], ["Sb", "4c", 0, 0.11, 0.25], ["S", "8f", 0, 0.3669, 0.0559]], "relaxed_in": "r²SCAN+rVV10", "starting_structure": "a calculated one from the Alexandria database"}, "ground_state": {"method": "r²SCAN+rVV10", "program": "dft", "energy_above_hull_meV_per_atom": 75, "magnetic_order": "antiferromagnetic"}, "notes_on_the_results": {"notes": ["The magnetic cell is twice as large as the crystal's primitive cell. That folds the bands, so the next band can be the same one, brought from another wavevector.", "The remaining notes are on the crystal's structure and ground state.", "In r²SCAN+rVV10, a gap as narrow as this crystal's is often half the real one, or less."]}, "run_times": {"this_property": ["r²SCAN+rVV10 single point with band energies, 7 runs (28 atoms, 120 k-points, spin-polarised): from 65 s (bands at 1 k-point) to 7.3 min (bands at 320 k-points) on 16 vCPUs (Intel Xeon), summing to 20 min.", "BoltzTraP2, band interpolation and Boltzmann transport (28 atoms, 20 bands, 408 irreducible k-points): 9 s on 4 vCPUs (Intel Xeon).", "Together these used 5.4 vCPU-hours."]}}